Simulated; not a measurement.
{"formula": "NiPt", "space_group": "P4/mmm", "property": "surface energy and work function", "of": {"face": "(1 0 0)", "terminations": ["Ni, with Pt at 1.35 Å beneath it as cut", "Pt, with Ni at 1.36 Å beneath it as cut"]}, "method": {"name": "r²SCAN on a slab", "program": "dft", "known_error": "In our r²SCAN tests on four faces of Fe and Ni, work functions were 0.25 to 1.0 eV too low, and Fe's mean surface energy matched measurement; other magnets' are untested."}, "notes": ["The slab was started in the crystal's magnetic order, and no other was tried at the face.", "The surface stress is rough: in our test on one face of a metal, it went from 0.8 to 1.9 N/m with the mesh and the thickness.", "The moments are sizes, for each element's outermost atoms, however deep those lie. Each is within a sphere whose radius is about 0.4 of its atom's shortest bond, so a change in that bond at the face changes the value by that alone.", "The cut breaks 41.3 Ni–Pt (2.62 Å), 10.3 Ni–Ni (2.71 Å) and 10.3 Pt–Pt (2.71 Å) bonds per nm², for the two new faces together.", "The slab's two sides differ, so its energy and stress are their means, and any pair of numbers is in the order of the terminations.", "The slab is bare and stoichiometric. A learned potential (PET-OMat) chose its cut and starting positions, from which r²SCAN relaxed it, with its middle held. A reconstruction may have been missed, and no other thickness was tried.", "The values leave out spin–orbit coupling.", "The remaining notes are on the crystal's structure and ground state.", "r²SCAN can give a metal moments that are too large, or that the real one lacks, and can choose the wrong order."], "caution": "The crystal's structure or ground state is in some doubt; see the notes after the results.", "values": {"mean_surface_energy_J_per_m2": 2.23, "work_function_eV": [4.25, 4.87], "mean_tensile_surface_stress_averaged_over_directions_N_per_m": 0.7, "outer_atoms_move_out_from_slab_middle_A": [{"Ni": -0.21}, {"Pt": -0.07}], "moment_within_spheres_of_topmost_atoms_μB": [{"Ni": 1.1, "Pt": 0.33}, {"Ni": 1.07, "Pt": 0.41}], "their_moment_within_spheres_in_the_crystal_μB": [{"Ni": 0.97, "Pt": 0.4}, {"Ni": 0.97, "Pt": 0.4}]}, "structure": {"cell": {"a": 2.71, "c": 3.572}, "sites": [["Ni", "1a", 0, 0, 0], ["Pt", "1d", 0.5, 0.5, 0.5]], "relaxed_in": "r²SCAN", "starting_structure": "a calculated one from the Materials Project", "slab": {"atoms": 12, "thickness_A": 16.3, "surface_cell": {"a": 2.71, "b": 3.57, "gamma": 90.0}}}, "ground_state": {"method": "r²SCAN", "program": "dft", "energy_above_hull_meV_per_atom": 0, "magnetic_order": "ferromagnetic"}, "notes_on_the_results": {"notes": ["Another cut of this face gives 2.23 J/m².", "The remaining notes are on the crystal's structure and ground state.", "Learned potentials relaxed some other structures of this formula and put them higher, and DFT didn't calculate them, so one may still be lower."]}, "run_times": {"this_property": ["The learned potential PET-OMat, screening and relaxations of candidate slabs, 3 runs (at most 96 atoms): from 15 s (1 face) to 50 s (12 faces) on 16 vCPUs (Intel Xeon), summing to 84 s.", "r²SCAN relaxation in a fixed cell, 5 runs (spin-polarised, cell with vacuum): from 78 s (8 atoms, 196 k-points, 3 steps) to 17 min (24 atoms, 84 k-points, 5 steps) on 16 vCPUs, summing to 34 min.", "r²SCAN single point, 5 runs (spin-polarised): from 63 s (4 atoms, 3,800 k-points) to 7.0 min (24 atoms, 160 k-points, cell with vacuum) on 16 vCPUs, summing to 19 min.", "r²SCAN single point, 5 runs (spin-polarised): from 35 s (2 atoms, 7,600 k-points) to 3.3 min (8 atoms, 400 k-points, cell with vacuum) on 4 vCPUs, summing to 8.3 min.", "Together these used 15 vCPU-hours.", "These runs were for 5 cuts of its faces together."]}}